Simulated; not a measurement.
{"formula": "TiCoSb", "space_group": "F-43m", "property": "point defect", "of": {"defect": "Sn on Sb's site"}, "method": {"name": "HSE06 supercell at one k-point, with the atoms held where r²SCAN left them after a search in PBEsol, and corrected for its size", "program": "VASP 6.6.1, with our DFT code for the band gap and the permittivities, and pydefect 0.10.1 for the correction", "known_error": "Only two deep acceptors' levels were checked, which were 0.06 and 0.13 eV deeper than measured."}, "notes": ["Charges from +1 to −1 were calculated, in a supercell of 48 atoms whose images lie 10.1 Å apart. There, at one mean-value k-point, away from Γ, VASP relaxed seven defect structures with PBEsol, and then, with r²SCAN, the best at each charge that the defect held. A relaxation stops, often at its first step in the second functional, once it is predicted to gain under 4 meV more in the first or 8 meV in the second, and that gain is counted. One that runs out of steps may have up to 50 meV left. The size correction (after Kumagai and Oba) uses a static permittivity of 29.", "Only the nearest neighbours are listed, so longer bonds may be left out.", "HSE06 may make the gap of a non-magnetic compound of Co far too wide, as it does pyrite's by over 1 eV, so levels may lie nearer one edge or both than is given.", "The remaining notes are on the crystal's structure and ground state.", "The gap in r²SCAN is typically 20 to 30% too narrow, by our tests."], "caution": "Some of these results are doubtful; see the notes after them.", "structure": {"cell": {"a": 5.853}, "sites": [["Ti", "4a", 0, 0, 0], ["Co", "4c", 0.25, 0.25, 0.25], ["Sb", "4b", 0.5, 0.5, 0.5]], "relaxed_in": "r²SCAN", "starting_structure": "a calculated one from the Materials Project"}, "values": {"host_band_gap_eV": 1.41}, "ground_state": {"method": "r²SCAN", "program": "our DFT code", "energy_above_hull_meV_per_atom": 0, "magnetic_order": "none"}, "notes_on_the_results": {"notes": ["VASP then ran HSE06 on three of the defect's structures and on the perfect cell, with the atoms held. Those are the states that were stable in r²SCAN or might become so, and the hybrid hasn't tested any other charge. The valence-band top is the perfect cell's highest level, moved by r²SCAN's step from its k-point to the true top, and the gap of 1.4 eV is HSE06's by our DFT code. These values leave out spin–orbit coupling, which narrows the ground state's gap by 0.02 eV.", "A carrier that is widely spread in r²SCAN isn't shown to be localised in the hybrid. In so small a cell its exchange with itself and the size correction then make its level too deep, so that isn't settled. In our tests such acceptors came out 0.15 to 0.35 eV deeper than measured.", "As the Fermi level rises through the gap, the defect's charge seems to go from 0 to −1. (0/−1) isn't settled, and came out 0.60 eV above the valence-band top and 0.81 eV below the conduction-band bottom. No positive state was found to be stable in the gap.", "Counting from the valence-band top, the study from r²SCAN's energies, in the same gap, has (0/−1) shallow, about 0.028 eV from the valence-band top by a hydrogen-like model.", "At a charge of −1, it has 4 Co at 2.57 Å and 6 Ti at 2.91 Å, where Sb had 4 Co at 2.53 Å and 6 Ti at 2.93 Å. At a charge of 0, with one unpaired electron, it has 4 Co at 2.55 to 2.58 Å and 6 Ti at 2.90 to 2.95 Å, where Sb had 4 Co at 2.53 Å and 6 Ti at 2.93 Å.", "In HSE06 some of the charge is in a band at a charge of +1, so that state is left out.", "At a charge of 0 the host's own atoms have taken moments in the hybrid, which the runs without spin lack. That can make it far too stable, so these levels and energies can't be trusted.", "These further numbers aren't settled. A state at a charge of +1 isn't counted, since some of the charge is in a band. If it is counted, then by HSE06's own states, at +1, 0 and −1, (+1/0) lies 0.19 eV above the valence-band top. The energy of so spread a hole depends on the cell. At its one k-point, the perfect crystal's highest filled level lies 0.21 eV below the valence-band top, and the hole gains up to 0.16 eV by exchange with itself."]}, "run_times": {"this_property": ["Our DFT code, r²SCAN single point (3 atoms, 6×6×6 k-mesh): 4 s on 4 vCPUs (Intel Xeon 6975P-C).", "Our DFT code, HSE06 single point with band energies (3 atoms, 7×7×7 k-mesh, bands at 5 k-points): 44 s on 16 vCPUs (AMD EPYC).", "Our DFT code, r²SCAN single point with band energies (3 atoms, 7×7×7 k-mesh, bands at 4 k-points): 5 s on 4 vCPUs (AMD EPYC).", "Our DFT code, r²SCAN DFPT Γ-point phonons, permittivity and Born charges with their ground state (3 atoms, 7×7×7 k-mesh, further k-points of its own for the field's response): 8 s on 4 vCPUs (AMD EPYC).", "pydefect, finite-size charge corrections, 9 runs: 2 to 3 s each on 4 vCPUs, summing to 24 s.", "Its runs, timed or not, include those on the perfect crystal, and the semilocal search for the defect's structures."]}}